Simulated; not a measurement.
{"formula": "Fe3Ir4", "space_group": "I4/mmm", "property": "electric field gradients and quadrupole couplings", "method": {"name": "r²SCAN", "program": "dft", "known_error": "These runs use the DFT code's usual PAW data, as the ground state did."}, "notes": ["The gradients are for atoms at rest. Vzz is the tensor's principal value of largest size. A coupling is the size of eQVzz/h, for the isotope's tabulated quadrupole moment Q (Stone, IAEA, INDC(NDS)-0833, 2021). A site's number counts its element's sites in the structure's order.", "Spin–orbit coupling is left out, which can move the gradients at and beside Ir. In our tests it moved some heavy elements' by next to nothing, and Bi's in Bi₂Se₃ by over half.", "The gradients are those of the magnetic state, whose order, uneven filling of the orbitals or slight distortion can give a site a gradient or an asymmetry that the structure's symmetry forbids. Where it makes a site's atoms differ, the largest is given. An NQR line leaves out the hyperfine field of that order, which would split it.", "The remaining notes are on the crystal's structure and ground state.", "r²SCAN puts the magnetic metals Cr, Fe and Co too low in energy beside many of their compounds, so one that has been made can seem unstable, most of all where that element is among its competing phases.", "r²SCAN can give a metal moments that are too large, or that the real one lacks, and can choose the wrong order."], "caution": "Some of these results are doubtful; see the notes after them.", "values": {"sites": {"Fe1": {"Vzz_1e21_V_per_m2": -1.58, "asymmetry": 0.0}, "Fe2": {"Vzz_1e21_V_per_m2": 0.99, "asymmetry": 0.0}, "Ir1": {"Vzz_1e21_V_per_m2": 5.64, "asymmetry": 0.0, "Vzz_axis": "along c", "isotope": "191Ir", "quadrupole_coupling_size_MHz": 111, "highest_NQR_line_MHz": 55.7}, "Ir2": {"Vzz_1e21_V_per_m2": 1.69, "asymmetry": 0.0, "Vzz_axis": "along c", "isotope": "191Ir", "quadrupole_coupling_size_MHz": 33.3, "highest_NQR_line_MHz": 16.7}}}, "structure": {"cell": {"a": 2.771, "c": 24.396}, "sites": [["Fe", "2a", 0, 0, 0], ["Fe", "4e", 0, 0, 0.2813], ["Ir", "4e", 0, 0, 0.1507], ["Ir", "4e", 0, 0, 0.4283]], "relaxed_in": "r²SCAN", "starting_structure": "a calculated one from the Alexandria database"}, "ground_state": {"method": "r²SCAN", "program": "dft", "energy_above_hull_meV_per_atom": 140, "magnetic_order": "ferrimagnetic", "kind_of_order_is_decided_in_this_method": false}, "notes_on_the_results": {"notes": ["By Löwdin's projections in the DFT code, Ir1's d orbitals hold 7.98 electrons, and dxy + dx²−y² − (dxz + dyz)/2 − dz² is +0.01, with z along the axis of Vzz; Ir2's d orbitals hold 8.00 electrons, and dxy + dx²−y² − (dxz + dyz)/2 − dz² is −0.09, with z along the axis of Vzz. These counts move charge from anions to cations, so they compare only between sites with like neighbours, and to about 0.03 electron. A positive imbalance makes Vzz more positive, but uneven p orbitals, which aren't counted, often outweigh it.", "The gradient at Ir1 and Ir2 is less sure than the known error says.", "At Fe1 and Fe2, a coarser mesh of k-points may change the gradient by up to a quarter, or by 0.04 × 10²¹ V/m² where it is small.", "The remaining notes are on the crystal's structure and ground state.", "The magnetic order is undecided, since the lowest states are too close to rank with confidence."]}, "run_times": {"this_property": ["r²SCAN single point with electric field gradients (7 atoms, 4,608 k-points, spin-polarised): 77 s on 16 vCPUs (Intel Xeon).", "r²SCAN single point with electric field gradients on a coarser k-mesh as a check (7 atoms, 2,048 k-points, spin-polarised): 1.9 min on 4 vCPUs (Intel Xeon).", "r²SCAN single point (7 atoms, 1,600 k-points, spin-polarised): 31 s on 16 vCPUs (AMD EPYC).", "Together these used 36 vCPU-minutes."]}}